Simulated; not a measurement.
{"series": "Wet etching of AlF₂(H₂O)–OAl(OH)₂(H₂O), with 3 further water molecules", "what_changes": "the etchant", "about": "These values are gathered from the members' own records, and the series may have further members that aren't given here. A pair of members is compared in the methods that have both. The methods disagree on it if two put it in opposite orders, each by more than any stated margin, and it's otherwise too close to tell if one is within that margin. Signs are counted likewise. A percentage is null where the mean size is within the margin. Agreement between methods doesn't show that they're right.", "quantities": [{"quantity": "the free-energy barrier at 25 °C, in kJ/mol, as the largest rise from the separate reactants, their complex or an intermediate", "methods_and_checks": ["Each cluster is a free molecule, whose name gives the bond that breaks after a dash, or as atoms 1 and 2 of its SMILES, and one step's rate isn't a film's etch rate. The functionals' values are def2-TZVPD single points by PySCF 2.15.1, in SMD water unless another continuum is named, on B3LYP-D4's structures, which a learned potential proposed, and with B3LYP-D4's vibrations. Any CCSD(T) is Psi4 1.11's DLPNO, with MP2's correction to the basis limit and ωB97M-V's solvation. The separate reactants are the cluster alone, and the etchant with its waters, each at 1 mol/L but for water, which is pure. Every method's barrier is along the path whose top is the lowest found by ωB97M-V, though it may start from a minimum beside that path, and every method's highest free energy is on that same path, which needn't be the lowest by the other methods. These calculations missed their check against measurements. ωB97M-V's barriers are 13 kJ/mol (17%) off on average for molecules in water, and order 49 of 53 clearly different pairs rightly, but its differences are about as far off as the measured ones are large. Against films' etch rates it's 27 kJ/mol (30%) off for Si, Ge and their compounds, and 44 (54%) too low for metals' oxides. It orders only 24 of 35 clear pairs of films rightly, and wrongly makes nitride faster than silica in dilute HF, and Ge slower than Si in H₂O₂.", "A metal starts with at most four neighbours here, fewer than it has in many solids, and so may react far more easily than its film. Its levels include its uptake of water, which is taken to be fast, so they aren't like for like with a nonmetal's. It can take up only the case's own few waters, which it shares with any second metal, so it may still have too few.", {"for": ["OH⁻", "H₃O⁺ (hydrolysis)"], "about": "Water's own path also runs in such a bath, so a barrier above water's doesn't mean that this etchant slows the step."}, {"for": ["HF with H₃O⁺", "HCl"], "about": "The etchant's parts start together, and the cost of bringing them together from a dilute bath is left out."}], "members": [{"member": "water", "note": "Hydrolysis. The cluster's form has OH(Al) and OH(Al)(Al) in place of the named form's O(Al)(Al) and OH₂(Al), since none was found that is clearly lower by ωB97M-V.", "ωB97M-V": 49.9, "PBE0-D3(BJ)": 47.3, "r²SCAN-D4": 46.2, "LC-ωPBE-D3(BJ)": 51.2, "ωB97M-V in C-PCM": 57.0}, {"member": "OH⁻", "note": "Hydrolysis. The cluster's form has OH(Al) and OH(Al)(Al) in place of the named form's O(Al)(Al) and OH₂(Al), since none was found that is clearly lower by ωB97M-V.", "ωB97M-V": 23.3, "PBE0-D3(BJ)": 10.5, "r²SCAN-D4": 21.1, "LC-ωPBE-D3(BJ)": 19.7, "ωB97M-V in C-PCM": 15.6}, {"member": "H₃O⁺ (hydrolysis)", "note": "Hydrolysis. The cluster's form has OH(Al) and OH(Al)(Al) in place of the named form's O(Al)(Al) and OH₂(Al), since none was found that is clearly lower by ωB97M-V.", "ωB97M-V": 42.2, "PBE0-D3(BJ)": 34.7, "r²SCAN-D4": 39.7, "LC-ωPBE-D3(BJ)": 37.8, "ωB97M-V in C-PCM": 40.6}, {"member": "HF", "note": "Binding first. The cluster's form has OH(Al) and OH(Al)(Al) in place of the named form's O(Al)(Al) and OH₂(Al), since none was found that is clearly lower by ωB97M-V.", "ωB97M-V": 38.3, "PBE0-D3(BJ)": 34.9, "r²SCAN-D4": 39.6, "LC-ωPBE-D3(BJ)": 38.0, "ωB97M-V in C-PCM": 34.0}, {"member": "F⁻", "note": "Binding first. The cluster's form has OH(Al) and OH(Al)(Al) in place of the named form's O(Al)(Al) and OH₂(Al), since none was found that is clearly lower by ωB97M-V.", "ωB97M-V": 38.7, "PBE0-D3(BJ)": 33.2, "r²SCAN-D4": 37.6, "LC-ωPBE-D3(BJ)": 39.0, "ωB97M-V in C-PCM": 43.7}, {"member": "HF₂⁻", "note": "Binding first. The cluster's form has OH(Al) and OH(Al)(Al) in place of the named form's O(Al)(Al) and OH₂(Al), since none was found that is clearly lower by ωB97M-V.", "ωB97M-V": 37.5, "PBE0-D3(BJ)": 31.7, "r²SCAN-D4": 35.1, "LC-ωPBE-D3(BJ)": 37.1, "ωB97M-V in C-PCM": 35.1}, {"member": "HF with H₃O⁺", "note": "Binding first. Its zero leaves out the coming together of HF and H₃O⁺ from a dilute bath, whose free energy is +21 kJ/mol by ωB97M-V at 1 mol/L, from three waters round each. The cluster's form has OH(Al) and OH(Al)(Al) in place of the named form's O(Al)(Al) and OH₂(Al), since none was found that is clearly lower by ωB97M-V.", "ωB97M-V": 42.9, "PBE0-D3(BJ)": 31.3, "r²SCAN-D4": 42.0, "LC-ωPBE-D3(BJ)": 40.6, "ωB97M-V in C-PCM": 44.0}, {"member": "H₃PO₄", "note": "Binding first. The cluster's form has OH(Al) and OH(Al)(Al) in place of the named form's O(Al)(Al) and OH₂(Al), since none was found that is clearly lower by ωB97M-V.", "ωB97M-V": 34.8, "PBE0-D3(BJ)": 36.5, "r²SCAN-D4": 38.5, "LC-ωPBE-D3(BJ)": 38.1, "ωB97M-V in C-PCM": 37.6}, {"member": "HCl", "note": "Binding first. Its zero leaves out the coming together of Cl⁻ and H₃O⁺ from a dilute bath, whose free energy is +22 kJ/mol by ωB97M-V at 1 mol/L, from three waters round each. The cluster's form has OH(Al) and OH(Al)(Al) in place of the named form's O(Al)(Al) and OH₂(Al), since none was found that is clearly lower by ωB97M-V.", "ωB97M-V": 62.3, "PBE0-D3(BJ)": 50.8, "r²SCAN-D4": 59.1, "LC-ωPBE-D3(BJ)": 58.7, "ωB97M-V in C-PCM": 60.8}, {"member": "H₂O₂, keeping its O–O bond", "note": "Binding first. The cluster's form has OH(Al) and OH(Al)(Al) in place of the named form's O(Al)(Al) and OH₂(Al), since none was found that is clearly lower by ωB97M-V.", "ωB97M-V": 59.2, "PBE0-D3(BJ)": 62.3, "r²SCAN-D4": 55.6, "LC-ωPBE-D3(BJ)": 62.5, "ωB97M-V in C-PCM": 57.9}], "agreement": {"margin": 4.0, "all methods": {"on_each_member's_sign": {"agree": 10, "disagree": 0}, "on_each_pair's_order": {"agree": 27, "disagree": 1, "too_close_to_tell": 17}}, "PBE0-D3(BJ) against ωB97M-V": {"on_each_member's_sign": {"agree": 10, "disagree": 0}, "on_each_pair's_order": {"agree": 28, "disagree": 1, "too_close_to_tell": 16}, "mean_difference": -5.59, "mean_absolute_difference_as_percent_of_the_mean_size": 15.3, "mean_absolute_difference_in_changes_between_members_as_percent_of_their_mean_size": 48.8}, "r²SCAN-D4 against ωB97M-V": {"on_each_member's_sign": {"agree": 10, "disagree": 0}, "on_each_pair's_order": {"agree": 32, "disagree": 0, "too_close_to_tell": 13}, "mean_difference": -1.46, "mean_absolute_difference_as_percent_of_the_mean_size": 5.7, "mean_absolute_difference_in_changes_between_members_as_percent_of_their_mean_size": 19.4}, "LC-ωPBE-D3(BJ) against ωB97M-V": {"on_each_member's_sign": {"agree": 10, "disagree": 0}, "on_each_pair's_order": {"agree": 29, "disagree": 0, "too_close_to_tell": 16}, "mean_difference": -0.64, "mean_absolute_difference_as_percent_of_the_mean_size": 5.3, "mean_absolute_difference_in_changes_between_members_as_percent_of_their_mean_size": 25.0}, "ωB97M-V in C-PCM against ωB97M-V": {"on_each_member's_sign": {"agree": 10, "disagree": 0}, "on_each_pair's_order": {"agree": 31, "disagree": 0, "too_close_to_tell": 14}, "mean_difference": -0.28, "mean_absolute_difference_as_percent_of_the_mean_size": 8.1, "mean_absolute_difference_in_changes_between_members_as_percent_of_their_mean_size": 38.7}}}, {"quantity": "the path's highest free energy above the separate reactants at 25 °C, in kJ/mol", "methods_and_checks": ["Each cluster is a free molecule, whose name gives the bond that breaks after a dash, or as atoms 1 and 2 of its SMILES, and one step's rate isn't a film's etch rate. The functionals' values are def2-TZVPD single points by PySCF 2.15.1, in SMD water unless another continuum is named, on B3LYP-D4's structures, which a learned potential proposed, and with B3LYP-D4's vibrations. Any CCSD(T) is Psi4 1.11's DLPNO, with MP2's correction to the basis limit and ωB97M-V's solvation. The separate reactants are the cluster alone, and the etchant with its waters, each at 1 mol/L but for water, which is pure. Every method's barrier is along the path whose top is the lowest found by ωB97M-V, though it may start from a minimum beside that path, and every method's highest free energy is on that same path, which needn't be the lowest by the other methods. These calculations missed their check against measurements. ωB97M-V's barriers are 13 kJ/mol (17%) off on average for molecules in water, and order 49 of 53 clearly different pairs rightly, but its differences are about as far off as the measured ones are large. Against films' etch rates it's 27 kJ/mol (30%) off for Si, Ge and their compounds, and 44 (54%) too low for metals' oxides. It orders only 24 of 35 clear pairs of films rightly, and wrongly makes nitride faster than silica in dilute HF, and Ge slower than Si in H₂O₂.", "A metal starts with at most four neighbours here, fewer than it has in many solids, and so may react far more easily than its film. Its levels include its uptake of water, which is taken to be fast, so they aren't like for like with a nonmetal's. It can take up only the case's own few waters, which it shares with any second metal, so it may still have too few.", {"for": ["OH⁻", "H₃O⁺ (hydrolysis)"], "about": "Water's own path also runs in such a bath, so a barrier above water's doesn't mean that this etchant slows the step."}, {"for": ["HF with H₃O⁺", "HCl"], "about": "The etchant's parts start together, and the cost of bringing them together from a dilute bath is left out."}], "members": [{"member": "water", "ωB97M-V": 9.4, "PBE0-D3(BJ)": 12.8, "r²SCAN-D4": -1.3, "LC-ωPBE-D3(BJ)": 13.0, "ωB97M-V in C-PCM": -0.1}, {"member": "OH⁻", "ωB97M-V": -41.7, "PBE0-D3(BJ)": -40.1, "r²SCAN-D4": -45.3, "LC-ωPBE-D3(BJ)": -35.2, "ωB97M-V in C-PCM": -69.8}, {"member": "H₃O⁺ (hydrolysis)", "ωB97M-V": -8.9, "PBE0-D3(BJ)": 2.0, "r²SCAN-D4": -12.7, "LC-ωPBE-D3(BJ)": -3.9, "ωB97M-V in C-PCM": -20.4}, {"member": "HF", "ωB97M-V": -10.0, "PBE0-D3(BJ)": 3.3, "r²SCAN-D4": -13.8, "LC-ωPBE-D3(BJ)": -5.2, "ωB97M-V in C-PCM": -16.4}, {"member": "F⁻", "ωB97M-V": 13.4, "PBE0-D3(BJ)": 13.5, "r²SCAN-D4": 1.8, "LC-ωPBE-D3(BJ)": 20.7, "ωB97M-V in C-PCM": -5.0}, {"member": "HF₂⁻", "ωB97M-V": 2.1, "PBE0-D3(BJ)": 11.1, "r²SCAN-D4": -14.2, "LC-ωPBE-D3(BJ)": 8.8, "ωB97M-V in C-PCM": -17.9}, {"member": "HF with H₃O⁺", "ωB97M-V": -59.9, "PBE0-D3(BJ)": -42.0, "r²SCAN-D4": -59.5, "LC-ωPBE-D3(BJ)": -53.2, "ωB97M-V in C-PCM": -63.2}, {"member": "H₃PO₄", "ωB97M-V": -23.2, "PBE0-D3(BJ)": -13.3, "r²SCAN-D4": -28.6, "LC-ωPBE-D3(BJ)": -19.4, "ωB97M-V in C-PCM": -31.6}, {"member": "HCl", "ωB97M-V": 3.5, "PBE0-D3(BJ)": 11.6, "r²SCAN-D4": 4.1, "LC-ωPBE-D3(BJ)": 7.1, "ωB97M-V in C-PCM": -9.8}, {"member": "H₂O₂, keeping its O–O bond", "ωB97M-V": 22.4, "PBE0-D3(BJ)": 33.5, "r²SCAN-D4": 10.0, "LC-ωPBE-D3(BJ)": 30.2, "ωB97M-V in C-PCM": 12.7}], "agreement": {"margin": 4.0, "all methods": {"on_each_member's_sign": {"agree": 4, "disagree": 3, "too_close_to_tell": 3}, "on_each_pair's_order": {"agree": 35, "disagree": 3, "too_close_to_tell": 7}}, "PBE0-D3(BJ) against ωB97M-V": {"on_each_member's_sign": {"agree": 6, "disagree": 0, "too_close_to_tell": 4}, "on_each_pair's_order": {"agree": 37, "disagree": 0, "too_close_to_tell": 8}, "mean_difference": 8.53, "mean_absolute_difference_as_percent_of_the_mean_size": 43.9, "mean_absolute_difference_in_changes_between_members_as_percent_of_their_mean_size": 21.6}, "r²SCAN-D4 against ωB97M-V": {"on_each_member's_sign": {"agree": 6, "disagree": 0, "too_close_to_tell": 4}, "on_each_pair's_order": {"agree": 38, "disagree": 1, "too_close_to_tell": 6}, "mean_difference": -6.66, "mean_absolute_difference_as_percent_of_the_mean_size": 35.3, "mean_absolute_difference_in_changes_between_members_as_percent_of_their_mean_size": 22.7}, "LC-ωPBE-D3(BJ) against ωB97M-V": {"on_each_member's_sign": {"agree": 7, "disagree": 0, "too_close_to_tell": 3}, "on_each_pair's_order": {"agree": 42, "disagree": 0, "too_close_to_tell": 3}, "mean_difference": 5.58, "mean_absolute_difference_as_percent_of_the_mean_size": 28.7, "mean_absolute_difference_in_changes_between_members_as_percent_of_their_mean_size": 6.4}, "ωB97M-V in C-PCM against ωB97M-V": {"on_each_member's_sign": {"agree": 6, "disagree": 1, "too_close_to_tell": 3}, "on_each_pair's_order": {"agree": 39, "disagree": 1, "too_close_to_tell": 5}, "mean_difference": -12.9, "mean_absolute_difference_as_percent_of_the_mean_size": 66.1, "mean_absolute_difference_in_changes_between_members_as_percent_of_their_mean_size": 28.5}}}, {"quantity": "the free energy of the whole reaction with the neutral reagent, between separate molecules with no explicit water at 25 °C, in kJ/mol", "methods_and_checks": ["Each cluster is a free molecule, whose name gives the bond that breaks after a dash, or as atoms 1 and 2 of its SMILES, and one step's rate isn't a film's etch rate. The functionals' values are def2-TZVPD single points by PySCF 2.15.1, in SMD water unless another continuum is named, on B3LYP-D4's structures, which a learned potential proposed, and with B3LYP-D4's vibrations. Any CCSD(T) is Psi4 1.11's DLPNO, with MP2's correction to the basis limit and ωB97M-V's solvation. The separate reactants are the cluster alone, and the etchant with its waters, each at 1 mol/L but for water, which is pure.", "Against eight measured equilibria, ωB97M-V's net reactions are 28 kJ/mol (109%) too favourable for the four in which HF replaces a borate's OH, and 6 (47%) off on average for the rest.", {"for": ["HF"], "about": "Against the NBS tables (Wagman et al., J. Phys. Chem. Ref. Data 11, Suppl. 2, 1982), ωB97M-V in SMD hydrates a lone HF 14 kJ/mol (43%) too weakly, and a water 4 kJ/mol (16%) too strongly, which by itself makes the side with HF too high."}], "members": [{"member": "water", "note": "The form of [OH][Al]([OH])(<-[OH2])[O][Al](<-[OH2])([F])[F] that is used has OH(Al) and OH(Al)(Al) in place of the named form's O(Al)(Al) and OH₂(Al), since none was found that is clearly lower by ωB97M-V.", "ωB97M-V": 35.0, "PBE0-D3(BJ)": 41.6, "r²SCAN-D4": 40.7, "LC-ωPBE-D3(BJ)": 38.9, "CCSD(T)": 34.4, "ωB97M-V in C-PCM": 44.2}, {"member": "HF", "note": "The form of [OH][Al]([OH])(<-[OH2])[O][Al](<-[OH2])([F])[F] that is used has OH(Al) and OH(Al)(Al) in place of the named form's O(Al)(Al) and OH₂(Al), since none was found that is clearly lower by ωB97M-V.", "ωB97M-V": -16.5, "PBE0-D3(BJ)": -9.5, "r²SCAN-D4": -12.7, "LC-ωPBE-D3(BJ)": -12.8, "CCSD(T)": -19.3, "ωB97M-V in C-PCM": -3.6}, {"member": "H₃PO₄", "note": "The form of [OH][Al]([OH])(<-[OH2])[O][Al](<-[OH2])([F])[F] that is used has OH(Al) and OH(Al)(Al) in place of the named form's O(Al)(Al) and OH₂(Al), since none was found that is clearly lower by ωB97M-V.", "ωB97M-V": 3.6, "PBE0-D3(BJ)": 6.4, "r²SCAN-D4": 7.0, "LC-ωPBE-D3(BJ)": 4.6, "CCSD(T)": 1.3, "ωB97M-V in C-PCM": 7.9}, {"member": "HCl", "note": "The form of [OH][Al]([OH])(<-[OH2])[O][Al](<-[OH2])([F])[F] that is used has OH(Al) and OH(Al)(Al) in place of the named form's O(Al)(Al) and OH₂(Al), since none was found that is clearly lower by ωB97M-V.", "ωB97M-V": 5.5, "PBE0-D3(BJ)": 8.2, "r²SCAN-D4": 10.9, "LC-ωPBE-D3(BJ)": 8.1, "CCSD(T)": 3.9, "ωB97M-V in C-PCM": 20.5}, {"member": "H₂O₂, keeping its O–O bond", "note": "The form of [OH][Al]([OH])(<-[OH2])[O][Al](<-[OH2])([F])[F] that is used has OH(Al) and OH(Al)(Al) in place of the named form's O(Al)(Al) and OH₂(Al), since none was found that is clearly lower by ωB97M-V.", "ωB97M-V": 54.5, "PBE0-D3(BJ)": 62.4, "r²SCAN-D4": 58.9, "LC-ωPBE-D3(BJ)": 60.5, "CCSD(T)": 52.6, "ωB97M-V in C-PCM": 65.3}], "agreement": {"margin": 4.0, "all methods": {"on_each_member's_sign": {"agree": 2, "disagree": 0, "too_close_to_tell": 3}, "on_each_pair's_order": {"agree": 9, "disagree": 0, "too_close_to_tell": 1}}, "PBE0-D3(BJ) against ωB97M-V": {"on_each_member's_sign": {"agree": 4, "disagree": 0, "too_close_to_tell": 1}, "on_each_pair's_order": {"agree": 9, "disagree": 0, "too_close_to_tell": 1}, "mean_difference": 5.4, "mean_absolute_difference_as_percent_of_the_mean_size": 23.5, "mean_absolute_difference_in_changes_between_members_as_percent_of_their_mean_size": 8.4}, "r²SCAN-D4 against ωB97M-V": {"on_each_member's_sign": {"agree": 4, "disagree": 0, "too_close_to_tell": 1}, "on_each_pair's_order": {"agree": 9, "disagree": 0, "too_close_to_tell": 1}, "mean_difference": 4.54, "mean_absolute_difference_as_percent_of_the_mean_size": 19.7, "mean_absolute_difference_in_changes_between_members_as_percent_of_their_mean_size": 3.6}, "LC-ωPBE-D3(BJ) against ωB97M-V": {"on_each_member's_sign": {"agree": 4, "disagree": 0, "too_close_to_tell": 1}, "on_each_pair's_order": {"agree": 9, "disagree": 0, "too_close_to_tell": 1}, "mean_difference": 3.44, "mean_absolute_difference_as_percent_of_the_mean_size": 14.9, "mean_absolute_difference_in_changes_between_members_as_percent_of_their_mean_size": 6.5}, "CCSD(T) against ωB97M-V": {"on_each_member's_sign": {"agree": 3, "disagree": 0, "too_close_to_tell": 2}, "on_each_pair's_order": {"agree": 9, "disagree": 0, "too_close_to_tell": 1}, "mean_difference": -1.84, "mean_absolute_difference_as_percent_of_the_mean_size": 8.0, "mean_absolute_difference_in_changes_between_members_as_percent_of_their_mean_size": 2.9}, "ωB97M-V in C-PCM against ωB97M-V": {"on_each_member's_sign": {"agree": 3, "disagree": 0, "too_close_to_tell": 2}, "on_each_pair's_order": {"agree": 9, "disagree": 0, "too_close_to_tell": 1}, "mean_difference": 10.4, "mean_absolute_difference_as_percent_of_the_mean_size": 45.4, "mean_absolute_difference_in_changes_between_members_as_percent_of_their_mean_size": 14.5}}}]}